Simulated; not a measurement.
{"material": "amorphous SiO₂/largely crystalline HfO₂ with an oxide layer of 50% Ge and 50% Nb", "family": "dipole layers between amorphous silica and largely crystalline hafnia", "design": {"dopant": "Nb", "codopant": "Ge", "share": 50}, "added_cations_1e14_per_cm2": {"Ge": 3.63, "Nb": 3.63}, "method": "Learned potentials made this structure. NEP89 quenched the two films, and PET-MAD relaxed them, and then, with every mass set to 25 u, melted the middle of the stack at 5000 K, held it at 3200 K for 4.5 ps, cooled it to 1400 K in 9 ps and then to 100 K, and relaxed it. r²SCAN at 500 eV (PAW, Γ point, dipole correction) then relaxed it for up to 12 steps, towards 0.12 eV/Å. Atoms tagged 0 stayed where the potentials put them, and those tagged 2 moved as one body. The undoped stacks' and crystalline oxides' values were calculated beforehand in the DFT code, with the same PAW files. A threshold shift is the vacuum step of a blank, which is the same stack with a layer of HfO₂, less this stack's.", "check_against_measurements": "This method missed its check: for six elements, differences between mean shifts were 0.32 V off, where 0.25 was allowed and predicting no change gives 0.44. That supports a large change's direction, and not its size. The other quantities are unchecked. No measured shift was compared for Ge. No measured shift was compared for Nb.", "limits": "There is no silicon channel, gate metal or fixed charge, and the layer was put at the interface by hand. The potentials have no explicit long-range electrostatics. PET-MAD's energies favour large dipoles more than r²SCAN's do, so it probably exaggerates differences between layers. The slab's free faces can set its gap. The melt's height is fixed by an assumed volume for each oxide, which the added thickness mostly repeats.", "note": "This is one small glass. Its step scatters from glass to glass by 0.6 to 1.2 V, depending on the layer, so only the mean of many is a prediction. A state's shares are as the DFT code divides it among the atoms, and another division would give other shares.", "zero_of_the_shifts": "The blank only adds HfO₂ to HfO₂, which should shift nothing, yet its vacuum step lies 0.26 ± 0.05 V from that of the stack with no layer, for an unknown cause. So the zero of these shifts is unsure by about that much, and those from the blank were mostly more negative than the measured ones. This layer's mean shift is negative from the blank and positive from the stack with no layer, so the calculation doesn't show which way it moves a threshold.", "threshold_shift_of_all_cells_V": {"mean": -0.135, "standard_error": 0.064, "cells": 125, "mean_from_the_stack_with_no_layer": 0.124}, "r2SCAN": {"vacuum_step_hafnia_less_silica_eV": -0.74, "slab_gap_eV": 2.85, "highest_filled_state_shares": {"O": 0.94, "Si": 0.0, "Hf": 0.06, "Ge": 0.0, "Nb": 0.0}, "lowest_empty_state_shares": {"O": 0.47, "Si": 0.0, "Hf": 0.05, "Ge": 0.27, "Nb": 0.21}, "threshold_shift_V": -0.144, "largest_force_left_eV_per_angstrom": 0.319, "dopants": {"Ge": {"effective_coordination_number": 3.95, "oxygen_bond_angstrom": 1.763, "share_of_its_oxygens_on_Si": 0.07, "share_of_its_oxygens_on_Hf": 0.79}, "Nb": {"effective_coordination_number": 4.37, "oxygen_bond_angstrom": 1.906, "share_of_its_oxygens_on_Si": 0.05, "share_of_its_oxygens_on_Hf": 0.95}}, "Si_O_Si_bridges": 45, "oxygens_on_one_Si": 5, "O_O_bonds": 0}, "structure_from_the_learned_potentials": {"cell_angstrom": [10.5, 10.5, 30.0], "elements": "O Si O O O O Si O O O Si O O Si O O Si Si Si O O Si O O O Si Si O Si O O O Si O O Si Si O O Si O Si O Si O O O O Si Si O O Si O O Si O O Si O O O O O O O Si O O O Si O O O Hf O O O O O Hf O O Hf O O Hf O O O Hf O O O Hf O O O Hf O Hf O O O O O O O O O O O Hf O O Hf Hf Hf O O Hf O O Hf Hf Hf Hf Hf Hf Hf O O O Hf Hf Hf O O O O O O Hf O O Ge O Ge Ge O O O Nb Ge O O O O Nb Nb O O O O O O O O Nb O", "tags": "01001000101100110111010010110011010010011000100000010010000101110110111111221222111211221221211221211122211212222211212222212122211111112111121211111111111111111111111111", "positions_angstrom": [[7.891, 5.193, 6.616], [9.351, 1.831, 10.647], [6.822, 0.282, 8.346], [1.609, 0.13, 8.296], [1.874, 1.659, 10.599], [0.536, 1.276, 6.174], [8.693, 3.921, 7.28], [8.406, 7.182, 8.317], [3.529, 8.906, 12.192], [0.491, 7.145, 8.209], [9.056, 4.665, 10.381], [7.822, 1.812, 10.15], [2.058, 3.404, 5.666], [9.74, 7.282, 9.256], [9.845, 6.104, 10.363], [6.986, 8.797, 10.216], [4.563, 2.6, 8.554], [2.148, 8.222, 11.522], [4.293, 4.182, 13.421], [7.623, 4.969, 11.035], [5.439, 8.671, 8.049], [9.854, 9.474, 11.393], [3.94, 5.146, 5.527], [1.858, 6.798, 5.936], [3.23, 3.372, 12.473], [4.308, 0.776, 6.226], [6.947, 5.478, 12.399], [0.92, 9.256, 11.748], [6.03, 9.64, 9.199], [7.02, 7.79, 6.143], [6.025, 9.649, 12.458], [3.949, 0.985, 12.173], [7.302, 1.797, 8.612], [9.774, 8.759, 9.92], [4.41, 7.724, 5.781], [0.564, 7.515, 6.613], [7.089, 8.562, 11.829], [9.622, 7.086, 5.985], [4.414, 2.258, 5.477], [3.242, 2.211, 11.334], [9.714, 3.353, 11.129], [1.221, 1.483, 9.098], [6.127, 2.892, 8.652], [3.434, 6.524, 6.263], [8.012, 5.183, 13.588], [3.928, 3.719, 7.6], [5.436, 10.142, 5.868], [4.317, 1.161, 7.817], [8.194, 6.815, 6.737], [3.628, 3.622, 6.011], [8.135, 2.38, 7.328], [1.981, 7.026, 12.54], [0.884, 2.815, 6.595], [3.536, 6.479, 7.873], [10.134, 1.435, 9.295], [1.424, 10.497, 6.674], [8.848, 4.271, 8.841], [2.868, 0.084, 5.938], [5.616, 8.594, 6.432], [7.482, 3.72, 15.992], [0.703, 9.109, 6.356], [6.626, 7.074, 12.267], [4.983, 4.332, 17.865], [4.825, 10.156, 10.159], [10.112, 3.799, 6.507], [4.11, 2.67, 10.079], [2.59, 6.383, 9.192], [1.507, 2.741, 8.111], [2.186, 5.08, 9.85], [2.048, 9.822, 15.247], [4.614, 10.08, 11.769], [2.503, 7.813, 9.981], [4.988, 6.845, 18.921], [8.26, 0.716, 18.737], [10.073, 0.509, 22.994], [8.326, 9.893, 22.707], [10.136, 0.674, 20.866], [6.574, 9.571, 24.518], [8.324, 7.169, 22.515], [8.321, 1.919, 22.507], [8.394, 2.184, 17.163], [1.238, 4.341, 19.121], [5.948, 3.321, 20.248], [4.822, 8.423, 24.096], [1.991, 4.613, 16.358], [6.638, 9.11, 17.162], [1.322, 8.425, 24.099], [1.322, 4.646, 22.709], [0.896, 9.881, 17.963], [4.822, 9.894, 22.704], [8.322, 3.17, 24.093], [9.416, 0.787, 16.126], [8.323, 4.644, 22.707], [8.082, 5.972, 18.742], [9.646, 4.632, 19.133], [3.074, 1.878, 24.463], [3.077, 7.129, 24.472], [6.39, 1.775, 17.068], [6.573, 5.758, 22.998], [2.857, 0.804, 20.88], [8.01, 7.189, 20.411], [0.215, 8.517, 20.371], [4.82, 4.646, 22.708], [6.569, 7.13, 24.466], [6.572, 1.878, 24.461], [9.711, 5.744, 15.897], [10.41, 6.534, 18.229], [4.819, 7.17, 22.512], [3.042, 5.86, 20.833], [4.82, 1.919, 22.507], [10.069, 1.877, 24.466], [1.322, 9.894, 22.706], [3.072, 0.509, 22.992], [1.319, 7.172, 22.517], [5.59, 4.627, 12.558], [1.554, 2.813, 20.607], [8.324, 8.422, 24.098], [3.201, 7.364, 14.095], [3.071, 9.571, 24.519], [1.319, 1.922, 22.509], [4.821, 3.17, 24.093], [10.074, 9.569, 24.522], [10.07, 7.127, 24.475], [8.513, 7.385, 17.266], [10.072, 5.76, 23.001], [1.304, 6.879, 20.144], [1.321, 3.172, 24.095], [6.574, 0.507, 22.991], [3.071, 5.76, 23.0], [8.52, 1.905, 20.433], [10.01, 3.327, 20.702], [3.463, 3.314, 20.196], [6.749, 0.804, 20.85], [1.558, 2.978, 17.478], [4.853, 5.043, 19.975], [4.819, 1.746, 20.397], [6.572, 4.318, 24.521], [6.545, 5.883, 20.902], [9.944, 5.99, 20.775], [8.204, 3.222, 18.919], [3.808, 9.035, 17.313], [10.072, 4.318, 24.523], [1.254, 10.138, 19.971], [3.07, 4.318, 24.523], [8.646, 8.79, 12.26], [8.077, 5.238, 15.322], [1.783, 7.267, 15.455], [3.655, 7.849, 18.591], [3.027, 0.689, 15.895], [6.624, 8.72, 20.54], [1.436, 1.511, 16.024], [5.14, 0.253, 18.997], [6.815, 9.926, 19.165], [5.186, 9.182, 16.189], [7.205, 6.572, 15.998], [10.102, 3.372, 17.307], [9.824, 8.495, 16.126], [2.708, 8.576, 19.9], [0.316, 10.048, 16.262], [5.271, 3.115, 16.563], [9.605, 0.573, 11.628], [4.81, 3.298, 14.697], [3.58, 2.126, 16.984], [8.371, 8.549, 18.861], [1.334, 1.664, 19.014], [4.667, 0.26, 15.454], [4.878, 8.087, 14.898], [2.29, 6.77, 18.154], [1.043, 6.136, 16.664], [3.677, 5.516, 14.053]]}, "structure_after_r2SCAN": {"cell_angstrom": [10.5, 10.5, 30.0], "elements": "O Si O O O O Si O O O Si O O Si O O Si Si Si O O Si O O O Si Si O Si O O O Si O O Si Si O O Si O Si O Si O O O O Si Si O O Si O O Si O O Si O O O O O O O Si O O O Si O O O Hf O O O O O Hf O O Hf O O Hf O O O Hf O O O Hf O O O Hf O Hf O O O O O O O O O O O Hf O O Hf Hf Hf O O Hf O O Hf Hf Hf Hf Hf Hf Hf O O O Hf Hf Hf O O O O O O Hf O O Ge O Ge Ge O O O Nb Ge O O O O Nb Nb O O O O O O O O Nb O", "tags": "01001000101100110111010010110011010010011000100000010010000101110110111111221222111211221221211221211122211212222211212222212122211111112111121211111111111111111111111111", "positions_angstrom": [[7.891, 5.193, 6.616], [9.338, 1.843, 10.655], [6.822, 0.282, 8.346], [1.609, 0.13, 8.296], [1.887, 1.588, 10.588], [0.536, 1.276, 6.174], [8.693, 3.921, 7.28], [8.406, 7.182, 8.317], [3.464, 9.058, 12.032], [0.491, 7.145, 8.209], [8.935, 4.673, 10.393], [7.813, 1.79, 10.151], [2.058, 3.404, 5.666], [9.74, 7.282, 9.256], [9.729, 6.118, 10.391], [6.943, 8.746, 10.218], [4.563, 2.6, 8.554], [2.176, 8.209, 11.553], [4.051, 4.129, 13.446], [7.449, 4.913, 10.981], [5.439, 8.671, 8.049], [9.833, 9.452, 11.389], [3.94, 5.146, 5.527], [1.858, 6.798, 5.936], [3.031, 3.361, 12.422], [4.308, 0.776, 6.226], [6.724, 5.39, 12.356], [0.85, 9.118, 11.819], [6.03, 9.64, 9.199], [7.02, 7.79, 6.143], [5.996, 9.625, 12.445], [4.035, 1.065, 12.167], [7.302, 1.797, 8.612], [9.765, 8.771, 9.899], [4.41, 7.724, 5.781], [0.564, 7.515, 6.613], [7.052, 8.522, 11.836], [9.622, 7.086, 5.985], [4.414, 2.258, 5.477], [3.223, 2.208, 11.314], [9.621, 3.376, 11.157], [1.221, 1.483, 9.098], [6.127, 2.892, 8.652], [3.434, 6.524, 6.263], [7.684, 4.74, 13.504], [3.928, 3.719, 7.6], [5.436, 10.142, 5.868], [4.317, 1.161, 7.817], [8.194, 6.815, 6.737], [3.628, 3.622, 6.011], [8.135, 2.38, 7.328], [2.088, 6.987, 12.568], [0.884, 2.815, 6.595], [3.536, 6.479, 7.873], [10.133, 1.485, 9.299], [1.424, 10.497, 6.674], [8.848, 4.271, 8.841], [2.868, 0.084, 5.938], [5.616, 8.594, 6.432], [7.128, 2.911, 15.826], [0.703, 9.109, 6.356], [6.691, 7.019, 12.3], [4.539, 3.566, 17.746], [4.866, 10.251, 10.129], [10.112, 3.799, 6.507], [4.08, 2.706, 10.065], [2.542, 6.36, 9.168], [1.507, 2.741, 8.111], [2.055, 5.046, 9.74], [1.822, 9.071, 14.892], [4.617, 10.128, 11.73], [2.46, 7.75, 10.007], [4.624, 5.976, 18.861], [7.798, -0.158, 18.602], [9.644, -0.416, 22.847], [7.896, 8.968, 22.56], [9.748, -0.194, 20.679], [6.144, 8.646, 24.372], [7.895, 6.244, 22.368], [7.892, 0.994, 22.361], [7.953, 1.301, 17.031], [0.819, 3.431, 18.96], [5.505, 2.389, 20.065], [4.393, 7.498, 23.949], [1.34, 3.829, 16.099], [6.291, 8.273, 17.072], [0.893, 7.5, 23.953], [0.892, 3.721, 22.563], [0.527, 8.914, 17.706], [4.393, 8.969, 22.558], [7.893, 2.245, 23.947], [9.049, -0.096, 16.047], [7.894, 3.719, 22.56], [7.676, 5.106, 18.593], [9.221, 3.754, 18.983], [2.645, 0.953, 24.316], [2.648, 6.204, 24.325], [5.928, 1.092, 16.945], [6.144, 4.833, 22.852], [2.408, -0.116, 20.71], [7.574, 6.276, 20.289], [-0.151, 7.655, 20.24], [4.391, 3.72, 22.561], [6.14, 6.205, 24.32], [6.142, 0.953, 24.314], [9.138, 5.016, 15.928], [10.024, 5.711, 18.187], [4.39, 6.245, 22.365], [2.611, 4.959, 20.688], [4.391, 0.994, 22.36], [9.64, 0.952, 24.319], [0.893, 8.97, 22.56], [2.643, -0.416, 22.846], [0.89, 6.247, 22.37], [5.228, 4.816, 12.539], [1.105, 1.866, 20.437], [7.895, 7.497, 23.951], [2.764, 7.073, 14.383], [2.642, 8.646, 24.373], [0.89, 0.997, 22.363], [4.392, 2.245, 23.946], [9.645, 8.644, 24.376], [9.641, 6.202, 24.329], [7.947, 6.598, 17.137], [9.643, 4.835, 22.854], [0.887, 5.997, 20.005], [0.892, 2.247, 23.949], [6.145, -0.418, 22.845], [2.642, 4.835, 22.853], [8.105, 1.017, 20.287], [9.588, 2.437, 20.545], [3.021, 2.399, 20.069], [6.31, -0.106, 20.704], [1.096, 2.183, 17.273], [4.42, 4.141, 19.863], [4.373, 0.831, 20.241], [6.142, 3.393, 24.374], [6.135, 4.935, 20.764], [9.519, 5.092, 20.64], [7.78, 2.345, 18.784], [3.436, 7.767, 16.852], [9.643, 3.392, 24.376], [0.86, 9.244, 19.73], [2.641, 3.393, 24.376], [8.607, 8.807, 12.253], [7.584, 4.492, 15.218], [1.053, 6.757, 15.476], [3.27, 6.877, 18.371], [2.644, -0.004, 15.639], [6.191, 7.812, 20.489], [0.993, 0.555, 15.971], [4.676, -0.711, 18.834], [6.384, 9.024, 19.119], [4.906, 8.422, 16.035], [6.592, 5.723, 15.939], [9.646, 2.499, 17.158], [9.184, 7.74, 16.001], [2.313, 7.708, 19.603], [-0.084, 9.122, 16.026], [4.936, 2.511, 16.353], [9.635, 0.564, 11.606], [4.724, 3.098, 14.512], [3.128, 1.614, 16.411], [7.934, 7.684, 18.808], [0.95, 0.779, 18.785], [4.331, -0.446, 15.58], [4.681, 7.622, 14.528], [1.93, 5.767, 18.001], [0.541, 5.389, 16.573], [3.243, 5.192, 14.313]]}, "run_times": ["melt and quench of 2 cells with the learned potential PET-MAD, 64 runs (170 atoms): 2,487 to 5,472 s each on 4 vCPUs (AMD EPYC, Intel Xeon).", "r²SCAN relaxation, 128 runs (170 atoms): 121 to 1,749 s each on 16 vCPUs (AMD EPYC, Intel Xeon).", "HSE06 single point, 4 runs (170 atoms): 461 to 986 s each on 16 vCPUs (AMD EPYC, Intel Xeon)."]}